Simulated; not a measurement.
{"formula": "La2CuSn2", "space_group": "C2/m", "property": "Mössbauer parameters", "of": {"nucleus": "119Sn"}, "method": {"name": "r²SCAN", "program": "dft", "known_error": "In our tests its isomer shifts missed 27 measured ones by 0.12 mm/s on average, and its splittings were typically a quarter off, and too large for tin(II)."}, "notes": ["The parameters are for atoms at rest. Velocities are for the γ ray of 23.87 keV. The splitting has the sign of eQVzz, for the excited level's tabulated quadrupole moment Q of −132 mb (Stone, IAEA, INDC(NDS)-0833, 2021). A site's number counts its element's sites in the structure's order.", "The hyperfine field rests on the calculated magnetic order, leaves out its orbital and dipolar parts, and isn't given as a value. At Sb in Pd₂MnSb it was 15% too large (Phys. Rev. C 13, OSTI 7362589).", "The isomer shift is against CaSnO₃ or SnO₂, from the density at the nucleus by a straight line that is fitted to the measured shifts of 27 sites. How well it ranks similar crystals hasn't been tested.", "Spin–orbit coupling is left out, which can move the gradients at and beside Sn. In our tests it moved some heavy elements' by next to nothing, and Bi's in Bi₂Se₃ by over half.", "The gradients are those of the magnetic state, whose order, uneven filling of the orbitals or slight distortion can give a site a gradient or an asymmetry that the structure's symmetry forbids.", "The remaining notes are on the crystal's structure and ground state.", "r²SCAN can give a metal moments that are too large, or that the real one lacks, and can choose the wrong order."], "caution": "The crystal's structure or ground state is in some doubt; see the notes after the results.", "structure": {"cell": {"a": 11.547, "b": 4.695, "c": 11.443, "beta": 118.57}, "sites": [["La", "4i", 0.0112, 0, 0.3337], ["La", "4i", 0.1879, 0, 0.1032], ["Cu", "4i", 0.2774, 0, 0.6465], ["Sn", "4i", 0.3476, 0, 0.4364], ["Sn", "4i", 0.4897, 0, 0.1256]], "relaxed_in": "r²SCAN", "starting_structure": "a calculated one from the Alexandria database"}, "values": {"sites": {"Sn1": {"isomer_shift_mm_per_s": 1.85, "quadrupole_splitting_mm_per_s": -1.49, "Vzz_1e21_V_per_m2": 18.0, "asymmetry": 0.11, "Vzz_axis": "at 66° to its shortest bond (to Cu)", "contact_hyperfine_field_T": null}, "Sn2": {"isomer_shift_mm_per_s": 1.89, "quadrupole_splitting_mm_per_s": -1.46, "Vzz_1e21_V_per_m2": 16.9, "asymmetry": 0.5, "Vzz_axis": "along c (towards a neighbouring Sn)", "contact_hyperfine_field_T": null}}, "mean_isomer_shift_mm_per_s": 1.87}, "ground_state": {"method": "r²SCAN", "program": "dft", "energy_above_hull_meV_per_atom": 37, "magnetic_order": "antiferromagnetic", "kind_of_order_is_decided_in_this_method": false}, "notes_on_the_results": {"notes": ["At Sn1 the calculation gives a contact hyperfine field of size 0.3 T.", "At Sn2 the calculation gives a contact hyperfine field of size 3.9 T.", "By Löwdin's projections, Sn1's valence shell holds 1.42 s and 3.12 p electrons, of which the p orbital along the axis of Vzz holds 0.87 electrons, and the two across it 1.12 each on average; Sn2's valence shell holds 1.36 s and 3.07 p electrons, of which the p orbital along the axis of Vzz holds 0.87 electrons, and the two across it 1.10 each on average. These counts move charge from anions to cations, so they compare only between sites with like neighbours, and to about 0.03 electron. In our tests such counts followed large changes of a gradient, but not always those of about 10%. In a few test crystals an s electron was worth about +3.6 mm/s of shift, and a p electron −0.4.", "The remaining notes are on the crystal's structure and ground state.", "The magnetic order is undecided, since the lowest states are too close to rank with confidence."]}, "run_times": {"this_property": ["r²SCAN single point with electric field gradients, 2 runs (20 atoms, spin-polarised): 2.4 min (192 k-points) and 2.5 min (405 k-points) on 16 vCPUs (AMD EPYC).", "r²SCAN single point (20 atoms, 256 k-points, spin-polarised): 3.0 min on 16 vCPUs (AMD EPYC).", "Together these used 2.1 vCPU-hours."]}}